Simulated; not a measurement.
{"formula": "BaPuF5", "space_group": "P4/mmm", "property": "electric field gradients and quadrupole couplings", "method": {"name": "r²SCAN+U (U = 1 eV on Pu)", "program": "dft", "known_error": "In our tests on 74 crystals, none a known magnet or with a U, 83 quadrupole couplings lay typically 10% from the measured ones, but small ones can be far off, and in four salts with nearly degenerate d orbitals Fe's Mössbauer splittings were mostly 1.6 to 3 times too large."}, "notes": ["The gradients are for atoms at rest. Vzz is the tensor's principal value of largest size. A coupling is the size of eQVzz/h, for the isotope's tabulated quadrupole moment Q (Stone, IAEA, INDC(NDS)-0833, 2021). A site's number counts its element's sites in the structure's order.", "Spin–orbit coupling is left out, which can move the gradients at and beside Pu. In our tests it moved some heavy elements' by next to nothing, and Bi's in Bi₂Se₃ by over half.", "The remaining notes are on the crystal's structure and ground state.", "With spin–orbit coupling a gap in r²SCAN+U is usually too narrow, so it needn't be nearer the real one than the gap without.", "r²SCAN+U can choose the wrong magnetic order, or give one to a crystal that really has none."], "caution": "The crystal's structure or ground state is in some doubt; see the notes after the results.", "values": {"sites": {"Ba": {"Vzz_1e21_V_per_m2": 2.56, "asymmetry": 0.04, "Vzz_axis": "at 65° to its shortest bond (to F)", "isotope": "137Ba", "quadrupole_coupling_size_MHz": 14.6, "highest_NQR_line_MHz": 7.3}, "Pu": {"Vzz_1e21_V_per_m2": null}, "F1": {"Vzz_1e21_V_per_m2": -1.6, "asymmetry": 0.06}, "F2": {"Vzz_1e21_V_per_m2": 1.61, "asymmetry": 0.44}}}, "structure": {"cell": {"a": 4.015, "c": 6.576}, "sites": [["Ba", "1a", 0, 0, 0], ["Pu", "1d", 0.5, 0.5, 0.5], ["F", "1c", 0.5, 0.5, 0], ["F", "4i", 0, 0.5, 0.3029]], "relaxed_in": "r²SCAN+U (U = 1 eV on Pu)", "starting_structure": "a calculated one from the Alexandria database"}, "ground_state": {"method": "r²SCAN+U", "program": "dft", "energy_above_hull_meV_per_atom": 3, "magnetic_order": "antiferromagnetic"}, "notes_on_the_results": {"notes": ["In 10²¹ V/m², Vzz comes out as +23.4 (asymmetry 0.36) at Pu. That isn't given as a value, since the f shell may be partly filled, and this calculation can't be relied on for which of its orbitals are filled.", "The gradients are those of the magnetic state, whose order, uneven filling of the orbitals or slight distortion can give a site a gradient or an asymmetry that the structure's symmetry forbids. Where it makes a site's atoms differ, the largest is given. Vzz runs from +1.38 to +1.61 at F2. An NQR line leaves out the hyperfine field of that order, which would split it.", "The remaining notes are on the crystal's structure and ground state.", "The ground state's moments on plutonium are the spins alone, without the orbital moments that spin–orbit coupling brings. The real moments on plutonium, and their order, may be quite different, or they may vanish.", "An order of the f orbitals strains the crystal by up to 0.8% and shifts atoms by up to 0.06 Å, which is averaged out in the structure that is given.", "The electrons with a U may settle in several states, and this is the lowest that a search found in this cell."]}, "run_times": {"this_property": ["r²SCAN+U single point with electric field gradients (14 atoms, 192 k-points, spin-polarised): 41 s on 16 vCPUs (Intel Xeon)."]}}